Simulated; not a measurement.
{"formula": "NaCrGe2Cl8", "space_group": "P-1", "property": "electric field gradients and quadrupole couplings", "method": {"name": "r²SCAN+U+rVV10 (U = 1 eV on Cr)", "program": "dft", "known_error": "In our tests on 74 crystals, none a known magnet or with a U, 83 quadrupole couplings lay typically 10% from the measured ones, but small ones can be far off, and in four salts with nearly degenerate d orbitals Fe's Mössbauer splittings were mostly 1.6 to 3 times too large."}, "notes": ["The gradients are for atoms at rest. Vzz is the tensor's principal value of largest size. A coupling is the size of eQVzz/h, for the isotope's tabulated quadrupole moment Q (Stone, IAEA, INDC(NDS)-0833, 2021). A site's number counts its element's sites in the structure's order.", "The gradients are those of the magnetic state, whose order, uneven filling of the orbitals or slight distortion can give a site a gradient or an asymmetry that the structure's symmetry forbids. Where it makes a site's atoms differ, the largest is given. An NQR line leaves out the hyperfine field of that order, which would split it.", "The remaining notes are on the crystal's structure and ground state.", "In our tests on five chlorides and bromides, the gap in r²SCAN with a U was up to 1.5 eV too narrow.", "r²SCAN+U+rVV10 can choose the wrong magnetic order, or give one to a crystal that really has none."], "caution": "Some of these results are doubtful; see the notes after them.", "values": {"sites": {"Na": {"Vzz_1e21_V_per_m2": -0.98, "asymmetry": 0.43, "isotope": "23Na", "quadrupole_coupling_size_MHz": 2.46, "highest_NQR_line_MHz": 1.27}, "Cr": {"Vzz_1e21_V_per_m2": -3.08, "asymmetry": 0.31, "isotope": "53Cr", "quadrupole_coupling_size_MHz": 11.2, "highest_NQR_line_MHz": 5.68}, "Ge": {"Vzz_1e21_V_per_m2": -12.6, "asymmetry": 0.05, "isotope": "73Ge", "quadrupole_coupling_size_MHz": 59.5, "highest_NQR_line_MHz": 9.91}, "Cl1": {"Vzz_1e21_V_per_m2": 16.1, "asymmetry": 0.44, "Vzz_axis": "at 22° to its shortest bond (to Cr)", "isotope": "35Cl", "quadrupole_coupling_size_MHz": 31.7, "highest_NQR_line_MHz": 16.4}, "Cl2": {"Vzz_1e21_V_per_m2": 12.9, "asymmetry": 0.44, "Vzz_axis": "towards a neighbouring Cr", "isotope": "35Cl", "quadrupole_coupling_size_MHz": 25.4, "highest_NQR_line_MHz": 13.1}, "Cl3": {"Vzz_1e21_V_per_m2": 14.4, "asymmetry": 0.39, "Vzz_axis": "towards a neighbouring Ge", "isotope": "35Cl", "quadrupole_coupling_size_MHz": 28.4, "highest_NQR_line_MHz": 14.6}, "Cl4": {"Vzz_1e21_V_per_m2": -11.3, "asymmetry": 0.94, "Vzz_axis": "at 87° to its shortest bond (to Cr)", "isotope": "35Cl", "quadrupole_coupling_size_MHz": 22.3, "highest_NQR_line_MHz": 12.7}}}, "structure": {"cell": {"a": 5.836, "b": 6.762, "c": 7.53, "alpha": 94.75, "beta": 98.43, "gamma": 94.09}, "sites": [["Na", "1a", 0, 0, 0], ["Cr", "1b", 0, 0, 0.5], ["Ge", "2i", 0.4788, 0.5961, 0.2653], ["Cl", "2i", 0.1751, 0.7019, 0.4378], ["Cl", "2i", 0.2191, 0.1745, 0.3198], ["Cl", "2i", 0.2604, 0.643, -0.0038], ["Cl", "2i", 0.2961, 0.0848, 0.7537]], "relaxed_in": "r²SCAN+U+rVV10 (U = 1 eV on Cr)", "starting_structure": "a calculated one from the Alexandria database"}, "ground_state": {"method": "r²SCAN+U+rVV10", "program": "dft", "energy_above_hull_meV_per_atom": 52, "magnetic_order": "ferromagnetic", "kind_of_order_is_decided_in_this_method": false}, "notes_on_the_results": {"notes": ["By Löwdin's projections, Cl1's p orbital along the axis of Vzz holds 1.60 electrons, and the two across it 1.89 each on average; Cl2's p orbital along the axis of Vzz holds 1.70 electrons, and the two across it 1.92 each on average; Cl3's p orbital along the axis of Vzz holds 1.60 electrons, and the two across it 1.90 each on average. These counts move charge from anions to cations, so they compare only between sites with like neighbours, and to about 0.03 electron. In our tests such counts followed large changes of a gradient, but not always those of about 10%.", "Where the asymmetry is near 1, Vzz's sign and axis say little.", "The remaining notes are on the crystal's structure and ground state.", "The magnetic order is undecided, since the lowest states are too close to rank with confidence."]}, "run_times": {"this_property": ["r²SCAN+U+rVV10 single point with electric field gradients (12 atoms, 144 k-points, spin-polarised): 38 s on 16 vCPUs (Intel Xeon).", "r²SCAN+U+rVV10 single point (12 atoms, 144 k-points, spin-polarised): 72 s on 16 vCPUs (Intel Xeon).", "Together these used 29 vCPU-minutes."]}}